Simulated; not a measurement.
{"formula": "GeTe", "space_group": "R3m", "property": "point defect", "of": {"defect": "Ta on Ge's site"}, "method": {"name": "r²SCAN+rVV10 supercell at one k-point, searched from several starting structures in PBEsol, corrected for its size, and set against HSE06's band edges, with the energies of the states that are stable or nearly so from a larger supercell of 100 atoms", "program": "VASP 6.6.1, with our DFT code for the band edges and the permittivity, and pydefect 0.10.1 for the correction", "known_error": "Twenty-nine levels of Ti to Cu, nearly all in tetrahedral semiconductors, were 0.2 eV from measured ones on average, but both in gaps of over 3.5 eV were 0.8 too high; formation energies were 0.5 eV off for Schottky and Frenkel pairs, nearly all in halides, and a like calculation of neutral oxygen vacancies was 0.8 eV off; those tests had no larger supercell and no 4d or 5d guest. This method failed a later check on impurities in Ge, which was that check's only host with a gap under 1 eV. It missed 7 of 21 measured levels, and we allowed at most a fifth. With each missed one put at a band edge, it was off by 24% of the gap on average, and a guess of mid-gap by 23%. That leaves out 9 more, which it hadn't settled or hadn't been run for."}, "notes": ["Charges from +3 to −3 were calculated, in a supercell of 50 atoms whose images lie 10.8 Å apart. There, at one mean-value k-point, away from Γ, VASP relaxed 38 defect structures with PBEsol, and then, with r²SCAN+rVV10, the best at each charge that the defect held. A relaxation stops, often at its first step in the second functional, once it is predicted to gain under 4 meV more in the first or 8 meV in the second, and that gain is counted. One that runs out of steps may have up to 50 meV left. The size correction (after Kumagai and Oba) uses a static permittivity of 39 to 104 by axis.", "Spin–orbit coupling is left out, though it is strong in the 5d shell of Ta, so any level or spin that involves that shell is less sure.", "The remaining notes are on the crystal's structure and ground state.", "A real form can lie above another if it is made at high pressure or temperature. DFT can also misrank two forms, as r²SCAN puts rutile above anatase, and hcp Co above bcc.", "Without spin–orbit coupling, a narrow gap in r²SCAN+rVV10 of a compound of Sb, Te, Hg or Tl can be too wide as well as too narrow."], "caution": "Some of these results are doubtful; see the notes after them.", "values": {"host_band_gap_eV": 0.73, "stable_charges": null, "transition_levels": [{"charges": "+3/+2", "above_valence_band_eV": 0.16, "below_conduction_band_eV": 0.56}, {"charges": "+2/+1", "above_valence_band_eV": 0.26, "below_conduction_band_eV": 0.47}, {"charges": "+1/0", "above_valence_band_eV": 0.44, "below_conduction_band_eV": 0.29}, {"charges": "0/-1", "above_valence_band_eV": null, "below_conduction_band_eV": null}, {"charges": "-1/-2", "above_valence_band_eV": null, "below_conduction_band_eV": null}], "formation_energy_with_fermi_level_at_valence_band_top_eV": {"+3": 1.79, "+2": 1.95, "+1": 2.21, "0": 2.65, "-1": null, "-2": 4.04, "-3": 4.96}, "formation_energy_with_fermi_level_in_mid_gap_eV": null, "growth_for_these_energies": {"favours_the_defect": "most", "chemical_potentials_from_elements_at_0_K_eV": {"Ta": -1.32, "Ge": 0.0}, "in_equilibrium_with": ["elemental Ge", "solid GeTa₂Te₄ (structure by analogy)"]}, "unpaired_electrons": {"+3": 0, "+2": 1, "+1": 2, "0": 3, "-1": 0, "-2": 1}}, "structure": {"cell": {"a": 4.172, "c": 10.81}, "sites": [["Ge", "3a", 0, 0, 0], ["Te", "3a", 0, 0, 0.4677]], "relaxed_in": "r²SCAN+rVV10", "starting_structure": "a calculated one from the Materials Project"}, "ground_state": {"method": "r²SCAN+rVV10", "program": "our DFT code", "energy_above_hull_meV_per_atom": 24, "magnetic_order": "none"}, "notes_on_the_results": {"notes": ["Aligned by the mean electrostatic potential, HSE06's valence-band top lies 0.09 eV below r²SCAN+rVV10's, and its conduction-band bottom 0.12 eV above r²SCAN+rVV10's, whose gap is 0.52 eV with the supercell's settings. These values leave out spin–orbit coupling, which narrows the ground state's gap by 0.08 eV. Unless it is said below, a deep level stays put while those edges move, so its depth changes by that edge's shift.", "With r²SCAN+rVV10, VASP also relaxed the states that are stable or nearly so in a larger supercell, of 100 atoms whose images lie 14.0 Å apart, and corrected them likewise. That changed their energies by −0.35 eV at +3, −0.27 eV at +2, −0.22 eV at +1, −0.24 eV at 0, −0.10 eV at −1, −0.12 eV at −2 and −0.08 eV at −3. The results include those changes, while the structures, the relaxation that follows a capture and any other state's energy are the first cell's. Counting from the valence-band top, the first cell alone gave (+3/+2) at 0.08 eV; (+2/+1) at 0.21 eV; (+1/0) at 0.46 eV; (0/−2) at 0.63 eV. Not all of that is settled. A still larger cell might move the formation energy by up to as much again, either way.", "At a charge of +3, it has 6 Te at 2.83 to 2.87 Å, where Ge had 6 Te at 2.81 to 3.23 Å, and lies 0.4 Å off the site. At a charge of +2, with one unpaired electron and 73% of the atoms' spin on one Ta, it has 6 Te at 2.83 to 2.90 Å, where Ge had 6 Te at 2.81 to 3.23 Å, and lies 0.4 Å off the site. At a charge of +1, with two unpaired electrons and 70% of the atoms' spin on one Ta, it has 6 Te at 2.81 to 2.99 Å, where Ge had 6 Te at 2.81 to 3.23 Å, and lies 0.3 Å off the site. At a charge of 0, with three unpaired electrons and 67% of the atoms' spin on one Ta, it has 6 Te at 2.81 to 2.99 Å, where Ge had 6 Te at 2.81 to 3.23 Å. At a charge of −2, with one unpaired electron and 67% of the atoms' spin on one Ta, it has 2 Ge at 2.66 to 2.87 Å and 6 Te at 2.85 to 3.19 Å, where Ge had 6 Te at 2.81 to 3.23 Å, and lies 0.6 Å off the site, and 2 Ge atoms have moved 0.9 to 1.0 Å towards the defect's site.", "At a charge of −1 it or the atoms near it can rearrange, but the best such structure that was found misses being stable by 0.26 eV where it comes nearest: it has 2 Ge at 2.76 Å and 6 Te at 2.81 to 3.12 Å, where Ge had 6 Te at 2.81 to 3.23 Å, and lies 0.6 Å off the site, and 2 Ge atoms have moved 0.9 Å towards the defect's site.", "The following capture's numbers are only for information, and aren't settled, since the energy of one of its two charges isn't. At a charge of −2 the defect can capture a hole from the valence-band top, which frees 0.44 eV. The atoms then move, by 28.0 amu^½ Å in mass-weighted distance, and give 0.13 eV to phonons, so the emission peaks at 0.31 eV. By the forces that set off that motion, the phonons' mean energy is 12 meV, and so the Huang–Rhys factor is 11. That makes the band 0.09 eV wide at half its height in the cold, and 0.20 eV at 300 K. The two states' parabolas cross 0.18 eV up, which is the classical barrier to capture without light. Any error in HSE06's gap passes into these energies. This capture is at the level (−1/−2), 0.44 eV above the valence-band top and 0.29 eV below the conduction-band bottom. That isn't among the levels above, since the state at a charge of −1 misses being stable by 0.26 eV where it comes nearest. In that state, it has 2 Ge at 2.76 Å and 6 Te at 2.81 to 3.12 Å, where Ge had 6 Te at 2.81 to 3.23 Å, and lies 0.6 Å off the site, and 2 Ge atoms have moved 0.9 Å towards the defect's site.", "Where Ta has a partly filled d or f shell, its levels are less sure, since r²SCAN misplaces such a shell. That near the valence-band top, and at so high a charge, (+3/+2) and (+2/+1) may not lie in the gap at all, given the error of the correction for the cell's size.", "The closed shell at a charge of −1 came out unstable beside a stable open one, from whose structure it wasn't started. So a lower form or spin of it may have been missed, and its energy and levels aren't settled. That charge may be the lowest in mid-gap, so the energy there isn't settled.", "These numbers aren't settled, and are only for information. The charges that came out stable are +3, +2, +1, 0 and −2. With the Fermi level at the valence-band top, the formation energy came out at 3.60 eV at a charge of −1. Counted from the valence-band top, the runs put the level (0/−2) at 0.69 eV. In mid-gap the formation energy came out at 2.57 eV.", "At a charge of −3, where it isn't stable, the last carriers may be the band's own, which only so small a cell holds near the defect. The charges +2 and +1 are stable by 0.09 eV at most, which is within this method's error, so they may not all be stable. Each charge's spin was chosen at a k-point that splits degenerate levels, and in PBEsol unless another came close there, so a higher one may be the true one. Only the nearest neighbours are listed, so longer bonds may be left out.", "This defect has no settled list of stable charges in r²SCAN+rVV10, so the functionals aren't compared on those, or on whether it has donor or acceptor levels. Of the levels that can be compared, (+1/0) differs most: r²SCAN+rVV10 and HSE06 put it 60% and 75% of the way up their gaps, and differ by 15% of the gap. Levels that aren't settled in r²SCAN+rVV10 are left out of this comparison, and the functionals may differ more on those. These results aren't independent: the hybrid starts from r²SCAN+rVV10's structures and spins and tries no other charge, and r²SCAN+rVV10 takes HSE06's band edges. The defect wasn't calculated in DD-RSH-CAM.", "Across a series of dopants on Ge's site in this crystal, r²SCAN+rVV10 and HSE06 agree on the trend of the levels that both give as values. Among 13 dopants, 33 pairs of those levels have the same charges and lie at least 5% of the gap apart in some functional, and both put 33 of these pairs in the same order. That leaves out any level that one of them doesn't settle, on which they may agree less. On whether a dopant can turn positive, negative, both or neither anywhere in the gap, they agree for 17 of the 21 whose stable charges both give. DD-RSH-CAM has too few of those levels to be compared.", "The remaining notes are on the crystal's structure and ground state.", "The crystal lies 24 meV per atom above another structure of this formula, one from Alexandria in space group R-3m, whose strongest bonds, judged by their lengths, form layers."]}, "run_times": {"this_property": ["Our DFT code, r²SCAN single point, 2 runs (2 atoms): 4 s (9×9×9 k-mesh) and 7 s (196 k-points) on 4 vCPUs (Intel Xeon).", "Our DFT code, r²SCAN single point with band energies, 4 runs (2 atoms): from 4 s (432 k-points, bands at 45 k-points) to 12 s (432 k-points, bands at 249 k-points) on 4 vCPUs, summing to 24 s.", "Our DFT code, HSE06 single point with band energies (2 atoms, 7×7×7 k-mesh, bands at 8 k-points): 24 s on 16 vCPUs (AMD EPYC).", "Our DFT code, r²SCAN DFPT Γ-point phonons, permittivity and Born charges with their ground state (2 atoms, 9×9×9 k-mesh, 18×18×18 k-mesh for the density and further k-points of its own for the field's response): 2.0 min on 4 vCPUs (AMD EPYC).", "pydefect, finite-size charge corrections, 55 runs: 1 to 4 s each on 4 vCPUs (AMD EPYC), summing to 1.9 min.", "Its runs, timed or not, include those on the perfect crystal, and any on an element, but not those behind its hull of competing phases."]}}